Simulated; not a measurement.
{"formula": "CrTe2", "space_group": "P-3m1", "property": "sound speeds, the Debye temperature, and rough estimates of the thermal conductivity", "method": {"name": "Christoffel's equation for sound, starting from the crystal as relaxed in r²SCAN+D3", "program": "dft", "run_in": "r²SCAN+D3", "by_quantity": ["Debye temperature, longitudinal speed of sound, transverse speed of sound: r²SCAN+D3, from the elastic constants"], "in_general": "The elastic constants, from strained cells in the ground state's own method, give the speeds and the Debye temperature. Cahill's model gives the conductivity of a glass, and Slack's formula a rough one for the crystal, with no scattering calculated and the anharmonicity guessed from Poisson's ratio. In our test on 51 measured crystals, with r²SCAN's elastic constants, Slack's was typically off by a factor of 2.6, either way. The ground state's own program gives the stresses. Our own scripts fit the elastic constants to them, and apply the published formulas.", "caveats": ["The ground state's runs didn't search the filling of the open d or f shell, so a state of lower energy, perhaps with a gap, may have been missed."]}, "caution": "Some of these results are doubtful; see the notes after them.", "structure": {"cell": {"a": 3.827, "c": 6.08}, "sites": [["Cr", "1a", 0, 0, 0], ["Te", "2d", "1/3", "2/3", 0.253]], "relaxed_in": "r²SCAN+D3", "starting_structure": "a calculated one from the Materials Project"}, "values": {"longitudinal_sound_speed_of_a_polycrystal_in_km/s": 3.06, "shear_sound_speed_of_a_polycrystal_in_km/s": 1.59, "Debye_mean_of_the_sound_speeds_in_km/s": 1.73, "highest_sound_speed_in_any_direction_in_km/s": 3.5, "lowest_sound_speed_in_any_direction_in_km/s": 1.23, "acoustic_impedance_of_a_polycrystal_in_MRayl": 20.3, "Debye_temperature_from_the_elastic_constants_in_K": 175, "least_lattice_thermal_conductivity_at_300_K_by_Cahill's_model_in_W/(m_K)": 0.39, "lattice_thermal_conductivity_at_300_K_by_Slack's_formula_in_W/(m_K)": null}, "notes_on_the_results": {"notes": ["Sound, from the elastic constants by the DFT code's r²SCAN+D3: in a polycrystal 3.06 km/s lengthwise and 1.59 in shear, from a bulk modulus of 39.7 GPa, a shear modulus of 16.8 GPa and a density of 6.61 g/cm³. Its acoustic impedance is 20.3 MRayl.", "The three waves' speeds in km/s are 3.44, 2.09 and 1.23 along a; 2.72, 1.38 and 1.38 along c. Over all directions they range from 1.23 to 3.50.", "Debye temperature: 175 K, from a mean speed of 1.73 km/s, which is over the single crystal's directions and weights the slowest waves most.", "Cahill's model gives 0.39 W/(m K) at 300 K for the conductivity that its lattice would have as a glass, which is roughly the least that it could have.", "In r²SCAN+D3 it is a metal, whose electrons carry and scatter heat, so Slack's estimate is left out."], "on_the_method": {"caveats": ["D3's coefficients change steeply with this crystal's size, which may have given it a false cell, energy, modulus or magnetic order."]}}, "run_times": {"this_calculation": ["r²SCAN+D3 relaxation in a fixed cell for the elastic constants, 5 runs (3 atoms, 4,332 k-points, spin-polarised): from 62 s (3 steps) to 3.4 min (5 steps) on 16 vCPUs (AMD EPYC), summing to 12 min."]}}